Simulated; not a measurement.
{"formula": "CaScSi3O8(OH)", "space_group": "P-1", "property": "spin–orbit splittings at the band edges", "method": {"name": "r²SCAN with spin–orbit coupling", "program": "dft", "known_error": "In our tests on 11 semiconductors with no atom heavier than tellurium, r²SCAN's split-off energies were typically 5% under the measured ones (in Carrier and Wei, arXiv:cond-mat/0403409), while its gaps are usually too narrow, and its spin splittings have had only one test against measurement (Sakano et al., arXiv:1205.3005)."}, "notes": ["The bands, and so the gap, were made self-consistent with spin–orbit coupling, with no atom moved.", "The crystal has an inversion, which with time reversal keeps every level twofold, so no band's spins are split.", "Coordinates of k are in the reciprocal axes of the conventional cell.", "The remaining notes are on the crystal's structure and ground state.", "The gap in r²SCAN is typically 20 to 30% too narrow, by our tests."], "values": {"r²SCAN_gap_without_the_coupling_eV": 5.85, "r²SCAN_gap_with_the_coupling_eV": 5.85, "valence_top_at": "near k = (0.08, −0.04, 0.08)", "conduction_bottom_at": "zone-boundary point k = (0.5, 0, −0.5)", "valence_spin_splitting_meV": 0, "valence_spin_splitting_coefficient_α_eV_Å": 0, "conduction_spin_splitting_meV": 0, "conduction_spin_splitting_coefficient_α_eV_Å": 0}, "structure": {"cell": {"a": 6.775, "b": 7.081, "c": 7.476, "alpha": 104.43, "beta": 93.29, "gamma": 92.39}, "sites": [["Ca", "2i", 0.1598, 0.0867, 0.3315], ["Sc", "2i", 0.146, 0.5953, 0.359], ["H", "2i", 0.4707, 0.8372, 0.3057], ["Si", "2i", 0.1318, 0.2601, 0.9566], ["Si", "2i", 0.3232, 0.9119, 0.7442], ["Si", "2i", 0.358, 0.4781, 0.7227], ["O", "2i", 0.0629, 0.7604, 0.1828], ["O", "2i", 0.1008, 0.3274, 0.1742], ["O", "2i", 0.1654, 0.8745, 0.5656], ["O", "2i", 0.1712, 0.4214, 0.5641], ["O", "2i", 0.2171, 0.0391, 0.9227], ["O", "2i", 0.2969, 0.4048, 0.9023], ["O", "2i", 0.3991, 0.7138, 0.7861], ["O", "2i", 0.4461, 0.628, 0.3513], ["O", "2i", 0.4733, 0.9734, 0.2886]], "relaxed_in": "r²SCAN", "starting_structure": "a calculated one from the Materials Project"}, "ground_state": {"method": "r²SCAN", "program": "dft", "energy_above_hull_meV_per_atom": 0, "magnetic_order": "none"}, "notes_on_the_results": {"notes": ["Without the coupling, neither edge is a threefold level that lies clear of the other bands, so no split-off energy is given."]}, "run_times": {"this_property": ["r²SCAN+SOC single point with band energies (30 atoms, 36 k-points, with a search for the band edges over many further k-points): 28 s on 16 vCPUs (AMD EPYC)."]}}